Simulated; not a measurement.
{"formula": "TiMo4Al", "space_group": "C2/m", "property": "orbital make-up of the electronic states", "method": {"name": "r²SCAN, with Löwdin's projections of the states", "program": "our DFT code", "known_error": "In our tests on 61 crystals, our DFT code and VASP agreed within 0.05 eV on a centre and 1 point on a share nine times in ten, but another choice of orbitals often changes a share by 10 to 60% of itself, and typically moves a centre by 0.1 eV, or by 0.3 for an early metal's d and 0.7 for a metal's p."}, "notes": ["Our DFT code projects the states on free atoms' orbitals, made orthogonal by Löwdin's method, and our own script averages over energy, so counts and shares are approximate.", "A shell's centre is the mean energy of the middle 80% of its filled states, over all its element's atoms, and its marks are the means around their 10% and 90% points. Its count includes its share of the bonds, so a formally empty shell has one too.", "Energies are from the Fermi level, and states are counted down to −17 eV. A shell may have gaps between its marks, so its centre is a mean and needn't be a level. Weight in a distant band can pull a mark far out, and the centre too.", "Densities of states are of both spins, and are converged to about 5%, except beside narrow peaks and in dips. Those at the Fermi level are averaged over about 0.1 eV, so beside a steep edge they take in its tail.", "The rest of the states lies in shells that aren't named, such as most elements' outer s, or in no orbital, as between the atoms. Most metals' empty p shells aren't projected on, so their neighbours' counts and shares take in part of that weight."], "values": {"filled_shells": {"Ti 3d": {"electrons_per_atom": 2.8, "centre_eV": -1.64, "lower_mark_eV": -3.6, "upper_mark_eV": -0.4}, "Mo 4d": {"electrons_per_atom": 5.3, "centre_eV": -2.19, "lower_mark_eV": -4.1, "upper_mark_eV": -0.5}, "Al 3p": {"electrons_per_atom": 2.2, "centre_eV": -2.9, "lower_mark_eV": -5.3, "upper_mark_eV": -0.6}}, "states_at_the_fermi_level_per_eV_per_atom": 0.77, "mean_states_per_eV_per_atom_in_ranges_from_the_fermi_level": {"−1.5 to 0 eV": 1.08, "−0.3 to 0 eV": 0.85, "0 to 0.3 eV": 0.65, "0 to 1.5 eV": 0.51}, "shares_at_the_fermi_level_percent": {"Mo 4d": 67, "Ti 3d": 14, "Al 3p": 7, "the rest": 12}, "states_at_the_fermi_level_per_eV_per_atom_of_its_element": {"Ti 3d": 0.66, "Mo 4d": 0.77, "Al 3p": 0.33}}, "structure": {"cell": {"a": 9.825, "b": 3.169, "c": 6.311, "beta": 107.79}, "sites": [["Ti", "2a", 0, 0, 0], ["Mo", "4i", 0.3185, 0, 0.6646], ["Mo", "4i", 0.3315, 0, 0.1647], ["Al", "2c", 0, 0, 0.5]], "relaxed_in": "r²SCAN", "starting_structure": "a calculated one from the Alexandria database"}, "ground_state": {"method": "r²SCAN", "program": "our DFT code", "energy_above_hull_meV_per_atom": 89, "magnetic_order": "none"}, "notes_on_the_results": {"notes": ["Within 1.5 eV of the Fermi level the density of states, per eV and atom and averaged over about 0.1 eV, is highest (1.33) at −0.55 eV. Within 1.5 eV of the Fermi level it is lowest (0.38) at +0.90 eV."]}, "run_times": {"this_property": ["Our DFT code, r²SCAN single point with density of states (6 atoms, 864 k-points, 5,324-point k-mesh for the density of states): 43 s on 16 vCPUs (Intel Xeon)."]}}